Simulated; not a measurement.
{"series": "A radical takes an atom from the surface (the surface: Ge(100)-(2×1), with one H on each dimer atom; the site: 1; the bond: to H; the atom's end groups: H; the atom's bonds to the solid: 3)", "what_changes": "the etchant", "about": "These values are gathered from the members' own records, and the series may have further members that aren't given here. A pair of members is compared in the methods that have both. The methods disagree on it if two put it in opposite orders, each by more than any stated margin, and it's otherwise too close to tell if one is within that margin. Signs are counted likewise. A percentage is null where the mean size is within the margin. Agreement between methods doesn't show that they're right.", "quantities": [{"quantity": "the largest rise on the whole way from the reactants to the products, any desorption included, in eV", "methods_and_checks": [{"for": ["Br", "CF₃", "I", "NF₂"], "about": "Plane-wave PAW DFT on slabs in VASP 6.6.1, with no zero-point terms. A learned potential proposed the structures, r²SCAN+rVV10 converged them, and any other method is a single point on those. For five abstractions of H from silanes and germane by H or Br atoms in the gas, whose measured activation energies are 0.03 to 0.22 eV, r²SCAN+rVV10 and HSE06-D3(BJ) gave no barrier, and CCSD(T) on r²SCAN+rVV10's paths was 67% too low, so all missed our mark. These checks, and any counts of repeated searches, are from calculations in our DFT code, another code. The quickest 26 of 28 steps that were searched afresh in both codes had the same sort of outcome, though in one a search found only a part of the path. Their r²SCAN+rVV10 barriers and other energies differed by a mean 0.018 eV (under 2%), and by at most 0.05 eV but for two reaction energies (0.13 and 0.28 eV), whose searches probably found different products. The other 2 weren't compared. RPBE has no dispersion term, so can put a state that dispersion binds, as it does a large adsorbed molecule, far too high. The methods' agreement is therefore also counted without it. A value “on a cluster” is a hybrid's on the slab, corrected to the named method on a cluster that is cut from it, and so isn't independent of that hybrid's."}, {"for": ["F"], "about": "Plane-wave PAW DFT on slabs in VASP 6.6.1, with no zero-point terms. A learned potential proposed the structures, r²SCAN+rVV10 converged them, and any other method is a single point on those. For five abstractions of H from silanes and germane by H or Br atoms in the gas, whose measured activation energies are 0.03 to 0.22 eV, r²SCAN+rVV10 and HSE06-D3(BJ) gave no barrier, and CCSD(T) on r²SCAN+rVV10's paths was 67% too low, so all missed our mark. These checks, and any counts of repeated searches, are from calculations in our DFT code, another code. The quickest 26 of 28 steps that were searched afresh in both codes had the same sort of outcome, though in one a search found only a part of the path. Their r²SCAN+rVV10 barriers and other energies differed by a mean 0.018 eV (under 2%), and by at most 0.05 eV but for two reaction energies (0.13 and 0.28 eV), whose searches probably found different products. The other 2 weren't compared. RPBE has no dispersion term, so can put a state that dispersion binds, as it does a large adsorbed molecule, far too high. The methods' agreement is therefore also counted without it."}], "agreement": {"margin": 0.03, "all methods but RPBE and ωB97M-V on a cluster": {"on_each_pair's_order": {"agree": 2, "disagree": 0, "too_close_to_tell": 1}}, "all methods": {"on_each_pair's_order": {"agree": 2, "disagree": 0, "too_close_to_tell": 1}}, "HSE06-D3(BJ) against r²SCAN+rVV10": {"on_each_pair's_order": {"agree": 2, "disagree": 0, "too_close_to_tell": 1}, "mean_difference": 0.0167, "mean_absolute_difference_as_percent_of_the_mean_size": 20.0}, "rev-vdW-DF2 against r²SCAN+rVV10": {"on_each_pair's_order": {"agree": 2, "disagree": 0, "too_close_to_tell": 1}, "mean_difference": -0.03, "mean_absolute_difference_as_percent_of_the_mean_size": 13.8}, "RPBE against r²SCAN+rVV10": {"on_each_pair's_order": {"agree": 2, "disagree": 0, "too_close_to_tell": 1}, "mean_difference": -0.117, "mean_absolute_difference_as_percent_of_the_mean_size": 60.0}, "ωB97M-V on a cluster against r²SCAN+rVV10": {"on_each_pair's_order": {"agree": 1, "disagree": 0}, "mean_difference": 0.11, "mean_absolute_difference_as_percent_of_the_mean_size": 56.5}}}, {"quantity": "the adsorption energy, in eV"}, {"quantity": "the reaction energy, in eV", "methods_and_checks": [{"for": ["Br", "CF₃", "I", "NF₂"], "about": "Plane-wave PAW DFT on slabs in VASP 6.6.1, with no zero-point terms. A learned potential proposed the structures, r²SCAN+rVV10 converged them, and any other method is a single point on those. For five abstractions of H from silanes and germane by H or Br atoms in the gas, whose measured activation energies are 0.03 to 0.22 eV, r²SCAN+rVV10 and HSE06-D3(BJ) gave no barrier, and CCSD(T) on r²SCAN+rVV10's paths was 67% too low, so all missed our mark. These checks, and any counts of repeated searches, are from calculations in our DFT code, another code. The quickest 26 of 28 steps that were searched afresh in both codes had the same sort of outcome, though in one a search found only a part of the path. Their r²SCAN+rVV10 barriers and other energies differed by a mean 0.018 eV (under 2%), and by at most 0.05 eV but for two reaction energies (0.13 and 0.28 eV), whose searches probably found different products. The other 2 weren't compared. RPBE has no dispersion term, so can put a state that dispersion binds, as it does a large adsorbed molecule, far too high. The methods' agreement is therefore also counted without it. A value “on a cluster” is a hybrid's on the slab, corrected to the named method on a cluster that is cut from it, and so isn't independent of that hybrid's."}, {"for": ["F"], "about": "Plane-wave PAW DFT on slabs in VASP 6.6.1, with no zero-point terms. A learned potential proposed the structures, r²SCAN+rVV10 converged them, and any other method is a single point on those. For five abstractions of H from silanes and germane by H or Br atoms in the gas, whose measured activation energies are 0.03 to 0.22 eV, r²SCAN+rVV10 and HSE06-D3(BJ) gave no barrier, and CCSD(T) on r²SCAN+rVV10's paths was 67% too low, so all missed our mark. These checks, and any counts of repeated searches, are from calculations in our DFT code, another code. The quickest 26 of 28 steps that were searched afresh in both codes had the same sort of outcome, though in one a search found only a part of the path. Their r²SCAN+rVV10 barriers and other energies differed by a mean 0.018 eV (under 2%), and by at most 0.05 eV but for two reaction energies (0.13 and 0.28 eV), whose searches probably found different products. The other 2 weren't compared. RPBE has no dispersion term, so can put a state that dispersion binds, as it does a large adsorbed molecule, far too high. The methods' agreement is therefore also counted without it."}], "agreement": {"margin": 0.03, "all methods but CCSD(T) on a cluster and RPBE and ωB97M-V on a cluster": {"on_each_pair's_order": {"agree": 10, "disagree": 0}}, "all methods": {"on_each_pair's_order": {"agree": 9, "disagree": 1}}, "HSE06-D3(BJ) against r²SCAN+rVV10": {"on_each_pair's_order": {"agree": 10, "disagree": 0}, "mean_difference": -0.026, "mean_absolute_difference_as_percent_of_the_mean_size": 3.8}, "rev-vdW-DF2 against r²SCAN+rVV10": {"on_each_pair's_order": {"agree": 10, "disagree": 0}, "mean_difference": -0.166, "mean_absolute_difference_as_percent_of_the_mean_size": 15.2}, "RPBE against r²SCAN+rVV10": {"on_each_pair's_order": {"agree": 10, "disagree": 0}, "mean_difference": -0.128, "mean_absolute_difference_as_percent_of_the_mean_size": 11.7}, "ωB97M-V on a cluster against r²SCAN+rVV10": {"on_each_pair's_order": {"agree": 5, "disagree": 1}, "mean_difference": -0.005, "mean_absolute_difference_as_percent_of_the_mean_size": 23.4}}}]}